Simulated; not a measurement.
{"subject": "A step of wet etching: the Si–P bond of SiH₂(OH)–PH₂, attacked in water by HO₂⁻, as an oxidant, with 3 further water molecules", "context": "The cluster is a free molecule that stands for one site of phosphorus-doped silicon, with no lattice to hold it. The etchant is met in the SC-1 clean. Clusters and etchants are crossed systematically, so this needn't be a workable etch, and one step's rate isn't a film's etch rate.", "cluster_smiles": "O[SiH2:1][PH2:2]", "etchant_smiles": "[O-:3][OH:4]", "numbered_atoms": "1 is the centre, 2 leaves it, and 3 or an atom like it attacks, and parts from 4. Protons on N, O, S and halogens are free to move, so the names are of the starting forms.", "total_charge": -1, "method": {"search": "A learned potential (OrbMol-v2), with a correction for the solvent that we fitted to DFT, searched at random for the complexes, intermediates and saddles, with protons passing directly or by way of the other molecules. It kept only paths on which the named etchant breaks the named bond, though a water may bind the centre too, and which leave the cluster's other bonds whole. So an attack by another of the molecules, on another bond or on a capping group may be faster. Most of that search ran on a quicker network that we taught to copy the potential, which then refined the lowest. All structures are closed shells, so no path by way of radicals, or of the solid's own electrons and holes, was searched.", "structures_and_vibrations": "B3LYP-D4 in PySCF, in a C-PCM continuum of water with SMD's radii (but at least 2 Å for metals), then converged the lowest candidates, followed each saddle downhill to both its ends by relaxations in short steps, and gave the vibrations, by differences of its forces. Its basis is def2-SVP on H to F, and def2-TZVP on heavier atoms without the main groups' f functions, with diffuse functions on N, chalcogens and halogens. Every structure, vibration and energy here is from DFT or beyond. ", "energies": "Final energies are single points by PySCF, in the def2-TZVPD basis with density fitting, in SMD's continuum of water at 25 °C, with SMD18's radii for Br and I and at least 2 Å for each metal. Elements past Kr have def2's scalar-relativistic core potentials, and there is no other relativity, no spin–orbit coupling and no counterpoise correction. The second continuum is C-PCM, with 1.2 times the van der Waals radii (1.32 Å for H, and at least 2.4 Å for metals) and no surface tensions. The values in a vacuum are on the same structures. There most ions with two or more negative charges don't bind their last electrons, which only the basis holds in. CCSD(T) is a composite estimate of its basis limit in a vacuum, with ωB97M-V's solvation energy added: Hartree–Fock in quadruple zeta, MP2's correlation extrapolated from triple and quadruple zeta (both by PySCF), and Psi4's DLPNO-CCSD(T) less its local MP2 in triple zeta, with its normal cut-offs, but for a tight one on pairs and looser ones on triples. The bases are jun-cc-pV(n+d)Z for H, B to F and Al to Cl, cc-pwCVnZ for the d block, and aug-cc-pwCVnZ less its highest diffuse shell for the heavier p block, with core potentials from Cu on. The d block's outer cores and the heavier p block's d shells are correlated, and other cores are frozen. On 14 small reactions of ours, the local approximation was 0.014 eV (0.6% of their mean size) from canonical CCSD(T) on average, and at most 0.04 eV (3%), and bound every complex a little too weakly. ωB97M-V was repeated in def2-QZVPPD, as a check of the basis. Psi4 repeated ωB97M-V as a second code, with PCMSolver's IEF-PCM on the same spheres, in the median of five tilings. It began from PySCF's orbitals in a small basis, and took from PySCF SMD's surface tensions and any core potentials' integrals.", "charges_and_bond_orders": "Charges, Wiberg's bond orders (both in intrinsic atomic orbitals) and frontier levels are ωB97M-V's in SMD. Atoms are numbered by their lines in that point's own structure, and angles are in degrees.", "free_energies": "A free energy adds to each method's energy the zero-point and thermal terms of a rigid rotor and harmonic oscillator, with Grimme's free-rotor entropy for soft modes, at 1 mol/L. Each state is the lowest arrangement that was found for it, with no symmetry number or entropy of conformers, so values are for one bond. Changes of conformer and of hydrogen bonds, the moves of protons away from an intermediate's centre or within the reactants' and products' complexes, and a metal's uptake of water are all taken to be fast.", "barriers_and_rates": "The barrier is the largest rise in free energy along the path, from the separate reactants, their complex, or any intermediate that is reached before that rise's top. B3LYP-D4, with estimated thermal terms, judges which minima off the path are so reached. But where such a minimum seemed deep enough to raise the barrier, and its way in lay within about 30 kJ/mol of that top, ωB97M-V at 25 °C settles it for all methods. Every method's barrier is along the path that is lowest by ωB97M-V, which needn't be its own lowest. Rates are Eyring's, with no tunnelling or recrossing. The continuum is that of pure water at 25 °C at every temperature, which is a rough stand-in for a hot or concentrated bath, and its own entropy is counted in the energy. Bringing molecules together costs a gas's entropy here, so a barrier from the separate reactants probably grows too fast with temperature, by roughly 15 kJ/mol in 100 K, and these rates give no reliable activation energy."}, "known_errors": "These calculations missed their check against measurements, in every method. On 31 measured rates of molecules in water, ωB97M-V's barriers are 13 kJ/mol (17%) off on average, which is over a hundredfold in rate. It orders 49 of 53 clearly different pairs of molecules' rates rightly, but its differences are about as far off as the measured ones are large. Against 19 etch rates of Si, Ge and their compounds, each taken as one site's barrier, it's 27 kJ/mol (30%) off, and orders only 16 of 21 clear pairs rightly, so it doesn't predict selectivities. Its 22 activation energies are 30 kJ/mol (51%) too low on average. No molecule tested an oxidation, fluoride's attack on Si, or any bond of Si or Ge but Si–O, and nothing tested HfO₂, ZrO₂, a low-k film or any III–V compound but AlN. In our oxidations by peroxides, ωB97M-V is on average 14 kJ/mol (about 12% of the barrier) above CCSD(T) at 100 highest saddles whose O–O is over 1.7 Å, by up to 49, but on average level with it at 292 shorter ones. So a barrier with a long O–O is probably too high, and its choice between two mechanisms with unlike O–O lengths is unreliable. The products' complex is the lowest oxidised form that was found, which may lie further steps beyond the last saddle. In our own tests, three new searches in place of the one, with an earlier and less thorough way of following them up, moved 102 barriers by 4 kJ/mol (6%) on average, 13 of them by over 10, and by at most 26. Converging and vibrating the structures again in a triple-zeta basis on every atom moved 21 smaller cases' barriers by 1.2 kJ/mol (1.4%) on average, and by at most 4. The forces leave out the grid's response. Adding it, on a finer grid, moved 34 structures' free energies by 0.3 kJ/mol on average (0.4% of a typical barrier), and by at most 3.", "separate_reactants": {"about": "The zero of every level is the cluster alone at 1 mol/L, and the etchant together with its waters at 1 mol/L, each in the continuum. The etchant's waters are arranged as in a further search, for forms with fewer hydrogen bonds, whose softer vibrations lower the free energy. ", "cluster": {"centre": "Si2", "centre's_charge": 1.01, "centre's_neighbours": [{"atoms": "Si2–P3", "group": "PH₂, which leaves", "length_ang": 2.26, "bond_order": 0.98, "charge": -0.17}, {"atoms": "Si2–O1", "group": "OH", "length_ang": 1.663, "bond_order": 0.74, "charge": -0.91, "hydrogen_bonds_accepted": 0, "angle_from_the_leaving_atom": 115}, {"atoms": "Si2–H5", "group": "H", "length_ang": 1.486, "bond_order": 0.89, "charge": -0.18, "angle_from_the_leaving_atom": 107}, {"atoms": "Si2–H6", "group": "H", "length_ang": 1.48, "bond_order": 0.92, "charge": -0.16, "angle_from_the_leaving_atom": 109}], "highest_filled_eV": -9.436, "lowest_empty_eV": 1.012}, "etchant_with_its_waters": {"molecules": "HO₂⁻ + 3 H₂O", "highest_filled_eV": -8.871, "imaginary_modes_counted_as_real_per_cm": ["54i"]}}, "mechanism": "oxidation in several steps", "lowest_path_found": [{"point": "the reactants' complex", "molecules": "SiH₄PO⁻ + H₂O₂ + 3 H₂O", "free_energy_at_25_C_kJ_per_mol": {"ωB97M-V": -0.7, "PBE0-D3(BJ)": -5.7, "r²SCAN-D4": -7.5, "LC-ωPBE-D3(BJ)": 0.5, "CCSD(T)": -2.4, "ωB97M-V in C-PCM": -6.2}, "energy_without_thermal_terms_by_ωB97M-V_kJ_per_mol": -66.1, "centre": "Si2", "centre's_charge": 0.99, "centre's_neighbours": [{"atoms": "Si2–P3", "group": "PH₂, which leaves", "length_ang": 2.281, "bond_order": 0.93, "charge": -0.21}, {"atoms": "Si2–O1", "group": "O", "length_ang": 1.613, "bond_order": 0.89, "charge": -1.02, "hydrogen_bonds_accepted": 3, "angle_from_the_leaving_atom": 116}, {"atoms": "Si2–H10", "group": "H", "length_ang": 1.495, "bond_order": 0.88, "charge": -0.2, "angle_from_the_leaving_atom": 104}, {"atoms": "Si2–H11", "group": "H", "length_ang": 1.495, "bond_order": 0.88, "charge": -0.2, "angle_from_the_leaving_atom": 104}]}, {"point": "saddle 1", "what": "Between the two ends of its descents, Si2–O4 forms.", "unstable_mode_per_cm": "62i", "that_mode_mostly_changes": ["Si2–O4"], "free_energy_at_25_C_kJ_per_mol": {"ωB97M-V": 34.5, "PBE0-D3(BJ)": 36.1, "r²SCAN-D4": 29.3, "LC-ωPBE-D3(BJ)": 40.7, "CCSD(T)": 37.8, "ωB97M-V in C-PCM": 28.0}, "energy_without_thermal_terms_by_ωB97M-V_kJ_per_mol": -38.6, "centre": "Si2", "centre's_charge": 1.01, "centre's_neighbours": [{"atoms": "Si2–P3", "group": "PH₂, which leaves", "length_ang": 2.269, "bond_order": 0.93, "charge": -0.19}, {"atoms": "Si2–O1", "group": "OH", "length_ang": 1.664, "bond_order": 0.75, "charge": -0.94, "hydrogen_bonds_accepted": 0, "angle_from_the_leaving_atom": 115}, {"atoms": "Si2–O4", "group": "O(O)", "length_ang": 2.508, "bond_order": 0.13, "charge": -0.55, "hydrogen_bonds_accepted": 2, "angle_from_the_leaving_atom": 78}, {"atoms": "Si2–H10", "group": "H", "length_ang": 1.483, "bond_order": 0.87, "charge": -0.2, "angle_from_the_leaving_atom": 115}, {"atoms": "Si2–H11", "group": "H", "length_ang": 1.5, "bond_order": 0.86, "charge": -0.22, "angle_from_the_leaving_atom": 104}], "other_imaginary_modes_counted_as_real_per_cm": ["19i"]}, {"point": "intermediate 1", "what": "an adduct", "molecules": "SiH₆PO₃⁻ + 3 H₂O", "free_energy_at_25_C_kJ_per_mol": {"ωB97M-V": 10.3, "PBE0-D3(BJ)": 10.6, "r²SCAN-D4": 5.0, "LC-ωPBE-D3(BJ)": 19.5, "CCSD(T)": 10.0, "ωB97M-V in C-PCM": -2.2}, "energy_without_thermal_terms_by_ωB97M-V_kJ_per_mol": -67.3, "centre": "Si2", "centre's_charge": 1.11, "centre's_neighbours": [{"atoms": "Si2–P3", "group": "PH₂, which leaves", "length_ang": 2.429, "bond_order": 0.71, "charge": -0.36}, {"atoms": "Si2–O1", "group": "OH", "length_ang": 1.705, "bond_order": 0.66, "charge": -0.89, "hydrogen_bonds_accepted": 1, "angle_from_the_leaving_atom": 95}, {"atoms": "Si2–O4", "group": "O(O)", "length_ang": 1.826, "bond_order": 0.47, "charge": -0.55, "hydrogen_bonds_accepted": 1, "angle_from_the_leaving_atom": 172}, {"atoms": "Si2–H10", "group": "H", "length_ang": 1.493, "bond_order": 0.84, "charge": -0.23, "angle_from_the_leaving_atom": 90}, {"atoms": "Si2–H11", "group": "H", "length_ang": 1.498, "bond_order": 0.82, "charge": -0.23, "angle_from_the_leaving_atom": 89}]}, {"point": "saddle 2", "what": "Between the two ends of its descents, P3–O4 forms, Si2–P3 breaks, O4–O5 breaks and H9 moves from O1 to O5.", "unstable_mode_per_cm": "436i", "that_mode_mostly_changes": ["O4–O5", "P3–O4"], "free_energy_at_25_C_kJ_per_mol": {"ωB97M-V": 47.2, "PBE0-D3(BJ)": 33.2, "r²SCAN-D4": -2.2, "LC-ωPBE-D3(BJ)": 74.9, "CCSD(T)": 29.7, "ωB97M-V in C-PCM": 38.5}, "energy_without_thermal_terms_by_ωB97M-V_kJ_per_mol": -27.9, "centre": "Si2", "centre's_charge": 1.15, "centre's_neighbours": [{"atoms": "Si2–P3", "group": "PH₂, which leaves", "length_ang": 2.502, "bond_order": 0.57, "charge": -0.27}, {"atoms": "Si2–O1", "group": "OH", "length_ang": 1.725, "bond_order": 0.6, "charge": -0.92, "hydrogen_bonds_accepted": 1, "angle_from_the_leaving_atom": 168}, {"atoms": "Si2–O4", "group": "O(O)", "length_ang": 1.714, "bond_order": 0.63, "charge": -0.58, "hydrogen_bonds_accepted": 1, "angle_from_the_leaving_atom": 75}, {"atoms": "Si2–H10", "group": "H", "length_ang": 1.494, "bond_order": 0.84, "charge": -0.23, "angle_from_the_leaving_atom": 83}, {"atoms": "Si2–H11", "group": "H", "length_ang": 1.487, "bond_order": 0.86, "charge": -0.22, "angle_from_the_leaving_atom": 90}], "other_changing_bonds": [{"atoms": "P3–O4", "length_ang": 2.633, "bond_order": 0.17}, {"atoms": "O4–O5", "length_ang": 1.673, "bond_order": 0.8}]}, {"point": "the products' complex", "molecules": "SiH₄O₂ + H₂PO⁻ + 3 H₂O", "free_energy_at_25_C_kJ_per_mol": {"ωB97M-V": -401.7, "PBE0-D3(BJ)": -389.3, "r²SCAN-D4": -398.5, "LC-ωPBE-D3(BJ)": -392.2, "CCSD(T)": -407.8, "ωB97M-V in C-PCM": -414.0}, "energy_without_thermal_terms_by_ωB97M-V_kJ_per_mol": -473.4, "centre": "Si2", "centre's_charge": 1.38, "centre's_neighbours": [{"atoms": "Si2–P3", "group": "PH₂(O), which leaves", "length_ang": 4.513, "bond_order": 0, "charge": 0.5}, {"atoms": "Si2–O1", "group": "OH", "length_ang": 1.648, "bond_order": 0.77, "charge": -0.95, "hydrogen_bonds_accepted": 0}, {"atoms": "Si2–O4", "group": "OH", "length_ang": 1.642, "bond_order": 0.78, "charge": -0.94, "hydrogen_bonds_accepted": 1}, {"atoms": "Si2–H10", "group": "H", "length_ang": 1.487, "bond_order": 0.85, "charge": -0.23}, {"atoms": "Si2–H11", "group": "H", "length_ang": 1.478, "bond_order": 0.9, "charge": -0.19}]}], "barrier": {"at_25_C_kJ_per_mol": {"ωB97M-V": 47.8, "PBE0-D3(BJ)": 41.8, "r²SCAN-D4": 36.8, "LC-ωPBE-D3(BJ)": 74.9, "CCSD(T)": 40.1, "ωB97M-V in C-PCM": 44.7}, "range_over_the_methods_kJ_per_mol": 38.1, "that_range_as_percent_of_ωB97M-V's_barrier": 80, "by_ωB97M-V_it_runs": "from the reactants' complex to saddle 2", "its_parts_by_ωB97M-V_kJ_per_mol": {"energy_in_a_vacuum": 11.0, "the_continuum": 27.2, "zero_point_energy": 1.1, "thermal_enthalpy": -3.7, "minus_T_times_entropy": 12.2}, "the_same_rise_by_the_structures'_B3LYP-D4_kJ_per_mol": 43.4, "the_same_rise_in_repeats_kJ_per_mol": {"ωB97M-V/def2-QZVPPD": 47.2, "ωB97M-V by Psi4": 47.5}}, "rates": [{"celsius": 25, "barrier_by_ωB97M-V_kJ_per_mol": 47.8, "log10_of_the_rate_per_second_with_1_mol_per_L_of_etchant": {"ωB97M-V": 4.4, "PBE0-D3(BJ)": 5.5, "r²SCAN-D4": 6.3, "LC-ωPBE-D3(BJ)": -0.3, "CCSD(T)": 5.8, "ωB97M-V in C-PCM": 5.0}, "log10_of_the_dilute_rate_constant_from_the_separate_reactants_by_ωB97M-V_L_per_mol_s": 4.5}, {"celsius": 80, "barrier_by_ωB97M-V_kJ_per_mol": 58.5, "log10_of_the_rate_per_second_with_1_mol_per_L_of_etchant": {"ωB97M-V": 4.2, "PBE0-D3(BJ)": 5.9, "r²SCAN-D4": 6.9, "LC-ωPBE-D3(BJ)": 0.1, "CCSD(T)": 5.6, "ωB97M-V in C-PCM": 5.5}}], "net_reaction": {"about": "That bond's reaction with the neutral reagent, between separate molecules in the continuum with no explicit water, each at 1 mol/L but for water, which is pure. The path's own products may differ from these, as by taking up water. Against eight measured equilibria, ωB97M-V's net reactions are 28 kJ/mol (109%) too favourable for the four in which HF replaces a borate's OH, and 6 (47%) off on average for the rest.", "smiles": "OO + O[SiH2]P >> O + O[SiH2]OP", "free_energy_at_25_C_kJ_per_mol": {"ωB97M-V": -398.9, "PBE0-D3(BJ)": -376.8, "r²SCAN-D4": -383.6, "LC-ωPBE-D3(BJ)": -389.7, "CCSD(T)": -404.4, "ωB97M-V in C-PCM": -402.4}, "energy_without_thermal_terms_by_ωB97M-V_kJ_per_mol": -413.6}, "other_saddles_or_held_points": {"about": "These are the structures' own B3LYP-D4 energies, with no thermal terms, above the reactants' complex. None is on the paths above.", "list": [{"between": ["intermediate 1", "an intermediate with the bond broken and a new group on the centre"], "is_a_saddle": true, "energy_kJ_per_mol": 45.2, "changing_bonds_ang": ["Si–P 3.30"]}]}, "starts_in_the_search": 7331, "series": ["SiH₂(OH) bound to a dopant, in which what changes is the group that leaves", "SiH₂(OH)–PH₂ with each etchant"], "structures_ang": {"the separate cluster": ["O -0.618 0.122 1.534", "Si -0.725 0.323 -0.113", "P 1.170 -0.097 -1.269", "H -0.340 -0.743 1.875", "H -1.784 -0.552 -0.681", "H -1.094 1.745 -0.291", "H 2.025 0.583 -0.359", "H 1.367 -1.383 -0.695"], "the reactants' complex": ["O 1.019 0.246 -0.127", "Si 1.258 -0.634 -1.456", "P -0.610 -1.104 -2.678", "O 0.541 -0.983 2.094", "O -0.405 -1.989 1.666", "O -1.263 1.552 0.119", "O -2.602 -0.449 1.362", "O 2.641 2.246 0.544", "H -1.254 -1.471 1.596", "H 2.177 0.037 -2.426", "H 1.852 -1.972 -1.156", "H -1.100 0.230 -2.701", "H -1.403 -1.504 -1.568", "H 0.765 -0.506 1.220", "H -0.384 1.080 -0.013", "H -1.608 1.682 -0.777", "H -2.176 0.330 0.913", "H -2.946 -0.102 2.199", "H 2.056 1.476 0.286", "H 3.442 1.836 0.902"], "saddle 1": ["O 2.005 -0.398 -1.463", "Si 1.253 -1.582 -0.568", "P -0.965 -1.811 -0.985", "O 0.314 0.503 0.462", "O 0.554 1.609 -0.468", "O -2.137 1.003 1.220", "O 2.060 0.986 2.363", "O -2.051 1.489 -1.512", "H 1.630 0.496 -1.278", "H 1.633 -1.678 0.862", "H 1.864 -2.799 -1.196", "H -1.401 -1.851 0.362", "H -0.980 -3.221 -1.174", "H -0.299 1.658 -0.965", "H -2.123 1.794 1.779", "H -1.165 0.798 1.018", "H 1.397 0.787 1.629", "H 2.703 0.264 2.310", "H -2.288 1.382 -0.560", "H -2.006 0.573 -1.836"], "intermediate 1": ["O -1.043 0.480 -0.918", "Si -1.621 0.638 0.678", "P -3.972 0.588 0.069", "O 0.077 0.520 1.340", "O 0.952 1.633 1.001", "O 1.592 0.793 -1.525", "O 2.801 -1.666 -1.035", "O 1.470 -1.768 1.335", "H 1.309 1.370 0.112", "H -1.786 2.025 1.208", "H -1.841 -0.575 1.528", "H -4.004 -0.580 -0.747", "H -3.983 1.494 -1.032", "H -1.741 0.514 -1.588", "H 2.044 -0.077 -1.425", "H 0.628 0.589 -1.487", "H 2.388 -1.749 -0.136", "H 3.750 -1.563 -0.868", "H 0.961 -0.909 1.356", "H 2.020 -1.758 2.132"], "saddle 2": ["O 0.619 0.351 2.083", "Si -0.029 1.481 0.953", "P -1.049 2.707 -0.975", "O 0.840 0.957 -0.429", "O 2.125 -0.054 -0.073", "O 0.689 -2.484 -0.473", "O -0.224 -0.694 -2.396", "O -0.687 -2.040 1.919", "H 1.495 0.046 1.775", "H -1.452 1.183 1.295", "H 0.443 2.773 1.519", "H -1.715 1.662 -1.670", "H -0.089 2.940 -1.996", "H 1.682 -0.922 -0.233", "H 0.123 -2.387 0.327", "H 0.209 -2.013 -1.188", "H 0.078 -0.005 -1.759", "H -1.160 -0.493 -2.544", "H -0.267 -1.150 2.049", "H -1.633 -1.857 1.817"], "the products' complex": ["O 2.180 1.519 -0.432", "Si 1.225 1.916 0.852", "P -0.661 -2.117 1.589", "O -0.317 1.382 0.673", "O -1.839 1.688 -1.697", "O -2.114 -1.121 -1.780", "O 1.823 -1.105 -0.944", "O -0.510 -1.143 0.313", "H 2.170 0.553 -0.674", "H 1.802 1.340 2.095", "H 1.194 3.392 0.920", "H -0.757 -1.190 2.683", "H 0.704 -2.417 1.923", "H -1.298 1.719 -0.880", "H -2.996 -1.415 -1.510", "H -1.546 -1.206 -0.957", "H 0.942 -1.196 -0.471", "H 2.432 -1.688 -0.467", "H -0.425 0.364 0.575", "H -2.007 0.725 -1.812"]}, "run_times": ["search by a learned potential (OrbMol-v2) plus a model of solvation, 2 runs (12 to 20 atoms): 329 to 1,441 s each on 16 vCPUs (AMD EPYC).", "convergence of saddles, with the descents to their ends, by B3LYP-D4 in C-PCM water, in PySCF, 4 runs (20 atoms): 402 to 698 s each on 8 vCPUs (AMD EPYC).", "relaxation of the lowest candidates by B3LYP-D4 in C-PCM water, in PySCF, 3 runs (20 atoms): 229 to 348 s each on 8 vCPUs (AMD EPYC).", "vibrations by B3LYP-D4 in C-PCM water, in PySCF, 5 runs (20 atoms): 268 to 396 s each on 16 vCPUs (AMD EPYC, Intel Xeon).", "search by a learned potential (OrbMol-v2) plus a model of solvation, 4 runs (3 to 9 atoms): 10 to 128 s each on 4 vCPUs (AMD EPYC).", "relaxation of the lowest candidates by B3LYP-D4 in C-PCM water, in PySCF, 5 runs (3 to 12 atoms): 17 to 139 s each on 4 vCPUs (AMD EPYC, Intel Xeon).", "vibrations by B3LYP-D4 in C-PCM water, in PySCF, 5 runs (3 to 12 atoms): 7 to 170 s each on 4 vCPUs (AMD EPYC, Intel Xeon).", "def2-TZVPD single points in PySCF, in four functionals in SMD water, and in ωB97M-V also in C-PCM and a vacuum, 10 runs (3 to 20 atoms): 18 to 505 s each on 4 vCPUs (AMD EPYC, Intel Xeon).", "ωB97M-V/def2-QZVPPD single point in SMD water, in PySCF, 5 runs (20 atoms): 161 to 494 s each on 8 vCPUs (AMD EPYC).", "ωB97M-V/def2-QZVPPD single point in SMD water, in PySCF, 2 runs (8 to 12 atoms): 29 to 68 s each on 4 vCPUs (AMD EPYC, Intel Xeon)."]}